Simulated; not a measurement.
{"formula": "Ca2Zn15Al2", "space_group": "R-3m", "property": "relaxed structure and formation energy", "method": {"name": "r²SCAN", "program": "dft", "known_error": "On alloys and other crystals with few anions or none in our tests, it missed measured formation enthalpies by 0.05 eV per atom and volumes by 1.5% on average. Its competing phases and elements may have used any of our builds. Put on one zero, their energies agreed within 0.13 meV per atom in nine of ten, but about one magnetic run in fifty ended in another state."}, "notes": ["A learned potential took the relaxation's first steps, and DFT finished it. No distortion of lower symmetry was looked for, except any that an order of spins or orbitals brings, so the crystal may be unstable against one.", "The hull is built from a list of measured and predicted phases of these elements, in the same method. Most of those were relaxed by a learned potential and then loosely by DFT, which in a few left the potential's cell as it was.", "The states at the Fermi level are averaged over about 0.1 eV.", "A label such as Zn1 counts that element's sites, in the structure's order.", "The formation energy is relative to fcc Ca, hcp Zn and fcc Al.", "Our list of phases has no other structure of this formula, so none was compared."], "values": {"formation_energy_eV_per_atom": -0.214, "energy_above_hull_meV_per_atom": 18, "cohesive_energy_eV_per_atom": 1.97, "band_gap_eV": 0.0, "states_at_fermi_level_per_eV_per_atom": 0.22, "unenhanced_sommerfeld_coefficient_mJ_per_K2_per_mol_of_atoms": 0.52, "density_g_per_cm3": 6.11, "volume_Å3_per_atom": 15.96, "magnetic_order": "none", "dimensions_of_bonding": 3, "is_polar": false, "nearest_neighbours_Å": {"Zn–Zn": 2.55, "Al–Al": 2.6, "Ca–Al": 3.13}, "neighbours": {"Ca": "1 Al at 3.13 Å and 18 Zn at 3.16 to 3.43 Å", "Zn1": "8 Zn (4 at 2.57 and 4 at 2.62 Å), 2 Al at 2.73 Å and 2 Ca at 3.43 Å [icosahedron]", "Zn2": "8 Zn (2 at 2.57, 2 at 2.67 and 4 at 2.71 Å), 2 Al at 2.97 Å and 2 Ca at 3.16 Å", "Zn3": "8 Zn (2 at 2.55, 2 at 2.62 and 4 at 2.71 Å), 1 Al at 2.84 Å and 3 Ca (1 at 3.19, 1 at 3.37 and 1 at 3.40 Å) [distorted icosahedron]", "Al": "1 Al at 2.60 Å, 12 Zn (3 at 2.73, 3 at 2.84 and 6 at 2.97 Å) and 1 Ca at 3.13 Å"}, "lowest_mixture_of_other_formulas": [{"formula": "Ca4Zn51", "space_group": "R-3", "share_of_atoms": 0.741, "formation_energy_eV_per_atom": -0.196, "structure_is_from": "the Materials Project"}, {"formula": "CaZn2Al2", "space_group": "I4/mmm", "share_of_atoms": 0.257, "formation_energy_eV_per_atom": -0.338, "structure_is_from": "the Materials Project"}, {"formula": "Al", "share_of_atoms": 0.002}], "energy_above_that_mixture_meV_per_atom": 18}, "structure": {"cell": {"a": 8.963, "c": 13.074}, "sites": [["Ca", "6c", 0, 0, 0.3393], ["Zn", "9d", 0.5, 0, 0.5], ["Zn", "18f", 0.2979, 0, 0], ["Zn", "18h", 0.1633, 0.8367, 0.4878], ["Al", "6c", 0, 0, 0.0995]], "relaxed_in": "r²SCAN", "before_relaxation": {"source": "a calculated one from the Alexandria database", "space_group": "R-3m", "cell": {"a": 9.08, "c": 13.299}, "sites": [["Ca", "6c", 0, 0, 0.3382], ["Zn", "9d", 0.5, 0, 0.5], ["Zn", "18f", 0.3012, 0, 0], ["Zn", "18h", 0.1617, 0.8383, 0.4876], ["Al", "6c", 0, 0, 0.0989]]}}, "notes_on_the_results": {"notes": ["The relaxed crystal is itself among the listed phases, one from Alexandria.", "No lower state came from starting with parallel spins.", "Its electrons could fill whole bands, but these overlap the next by at least 0.75 eV."]}, "run_times": {"relaxation_and_ground_state": ["The learned potential PET-MAD, first guess at the structure, which DFT may not use (19 atoms): 8 s on 4 vCPUs (AMD EPYC).", "r²SCAN single point, 2 runs (19 atoms): 12 s (112 k-points, light settings) and 18 s (32 k-points, spin-polarised) on 4 vCPUs (AMD EPYC).", "r²SCAN single point, 3 runs (19 atoms): from 10 s to 10 s (both of those: 112 k-points, spin-polarised, light settings) on 16 vCPUs (AMD EPYC), summing to 30 s.", "r²SCAN relaxation (19 atoms, 175 k-points, 5 steps): 14 s on 16 vCPUs (AMD EPYC).", "r²SCAN single point with band energies (19 atoms, 175 k-points, bands at 98 k-points): 15 s on 16 vCPUs (AMD EPYC).", "Together these used 18 vCPU-minutes."]}}